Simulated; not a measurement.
{"formula": "C14H18O10S2", "space_group": "P-1", "property": "Bader charges", "method": {"name": "r²SCAN+rVV10, with Bader's analysis of the density", "program": "our DFT code", "known_error": "In our tests on over 100 crystals, our DFT code's and VASP's mean charges of an element differed by 0.01 e in the median, and by about 0.3 e at most, in perchlorates, where our DFT code's match a calculation with all the electrons."}, "notes": ["Sites are numbered by element in the order of the structure's list, and are given only where an element's atoms differ by 0.05 e or more.", "A Bader charge is not an oxidation state: in a salt it's usually smaller, and in an alloy it also counts how the atoms share the space.", "Our own script averages the atoms' charges, and gives any maximum of the density on a bond between two like atoms of a non-metal or metalloid to those atoms.", "The remaining notes are on the crystal's structure and ground state.", "In a crystal of molecules, the gap in r²SCAN+rVV10 was typically 35 to 45% narrower than by G₀W₀ in our tests."], "structure": {"cell": {"a": 7.265, "b": 7.129, "c": 8.831, "alpha": 81.29, "beta": 80.79, "gamma": 74.04}, "sites": [["C", "2i", 0.0229, 0.1734, 0.4101], ["C", "2i", 0.0309, 0.3709, 0.3281], ["C", "2i", 0.0674, 0.9487, 0.6444], ["C", "2i", 0.0896, 0.1203, 0.5536], ["C", "2i", 0.1429, 0.9064, 0.7969], ["C", "2i", 0.4029, 0.307, 0.9522], ["C", "2i", 0.4527, 0.7409, 0.3456], ["H", "2i", 0.1065, 0.7908, 1.0032], ["H", "2i", 0.1521, 0.2182, 0.5992], ["H", "2i", 0.2058, 0.5329, 0.2536], ["H", "2i", 0.2828, 0.2519, 0.9351], ["H", "2i", 0.3241, 0.7853, 0.4271], ["H", "2i", 0.3776, 0.4629, 0.9112], ["H", "2i", 0.428, 0.2759, 0.0727], ["H", "2i", 0.4389, 0.1861, 0.6401], ["H", "2i", 0.5106, 0.582, 0.3569], ["O", "2i", 0.0386, 0.8212, 0.9077], ["O", "2i", 0.1111, 0.5093, 0.7144], ["O", "2i", 0.2044, 0.4012, 0.3155], ["O", "2i", 0.2262, 0.7246, 0.1474], ["O", "2i", 0.2873, 0.9522, 0.8145], ["S", "2i", 0.3856, 0.8263, 0.1563]], "relaxed_in": "r²SCAN+rVV10", "starting_structure": "a measured one from the Crystallography Open Database"}, "values": {"mean_charges_e": {"C": 0.43, "H": 0.22, "O": -1.25, "S": 1.24}, "charges_of_unlike_sites_e": {"C1": -0.02, "C2": 1.72, "C3": -0.01, "C4": -0.01, "C5": 1.71, "C6": -0.19, "C7": -0.19, "H1": 0.66, "H2": 0.12, "H3": 0.66, "H4": 0.13, "H5": 0.07, "H6": 0.08, "H7": 0.1, "H8": 0.11, "H9": 0.09, "O1": -1.22, "O2": -1.23, "O3": -1.23, "O4": -1.33, "O5": -1.24}, "mean_basin_volumes_Å3": {"C": 8.7, "H": 4.9, "O": 17.2, "S": 15.9}}, "ground_state": {"method": "r²SCAN+rVV10", "program": "our DFT code", "energy_above_hull_meV_per_atom": 185, "magnetic_order": "none"}, "notes_on_the_results": {"notes": ["The basins leave out 4% of the cell, where the density is under 0.001 electrons per bohr³.", "The remaining notes are on the crystal's structure and ground state.", "Its volume ends 5% smaller than in the measured structure from which it began. The calculation leaves out thermal and zero-point expansion."]}, "run_times": {"this_property": ["Our DFT code, r²SCAN+rVV10 single point with Bader charges (44 atoms, 100 k-points): 39 s on 16 vCPUs (AMD EPYC)."]}}